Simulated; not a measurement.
{"material": "amorphous Si₇₈Ge₁₂Al₁₀ oxide", "nominal_atomic_percent": {"Al": 3.39, "Ge": 4.07, "O": 66.1, "Si": 26.44}, "how_its_cells_were_made": "The learned potential PET-MAD-S 1.6 cooled 6 melts of about 100 atoms (starting temperature 4200 to 4500 K) at 92 to 99 K/ps, with its pressure corrected to DFT's, to 45% of their starting temperature, and then to 300 K in a few ps. VASP, in r²SCAN+rVV10 without spin, then relaxed each glass's atoms and volume at 0 K. Springs kept the hot anions from pairing. So fast a quench leaves more disorder than a real glass has, and the composition may really crystallise or unmix.", "cell": "Number 1 of 5. One cell's values scatter about the glass's.", "atoms_in_the_cell": {"Al": 4, "Ge": 4, "O": 66, "Si": 26}, "structure": {"method": "A learned potential's quench, last relaxed in r²SCAN+rVV10 by our DFT code.", "cubic_cell_side_angstrom": 11.644, "positions_angstrom": {"Al": [[4.46, 8.19, 1.75], [0.97, 2.99, 6.91], [6.42, 1.3, 6.88], [4.16, 11.3, 2.92]], "Ge": [[3.22, 5.04, 6.94], [8.19, 1.69, 4.26], [1.91, 3.81, 0.33], [1.55, 1.0, 2.19]], "O": [[5.45, 4.93, 3.73], [7.2, 0.58, 5.34], [4.9, 11.13, 4.46], [6.43, 4.31, 9.45], [6.04, 7.84, 2.49], [1.46, 9.47, 10.95], [9.25, 7.15, 9.29], [1.21, 11.49, 0.94], [4.41, 7.35, 0.26], [11.31, 2.83, 8.1], [2.55, 8.84, 8.72], [10.97, 6.66, 11.35], [7.05, 10.9, 10.68], [2.04, 1.68, 6.53], [2.6, 0.21, 10.44], [2.61, 2.55, 1.57], [2.52, 0.17, 3.29], [5.34, 3.45, 1.63], [2.05, 4.13, 7.74], [6.64, 6.77, 8.74], [2.97, 5.78, 2.98], [3.56, 1.91, 8.72], [10.01, 5.72, 1.88], [11.62, 1.63, 2.55], [7.51, 8.28, 10.82], [9.15, 0.43, 9.62], [11.6, 11.5, 10.31], [5.0, 9.96, 2.0], [7.63, 9.73, 1.32], [0.13, 7.86, 9.22], [4.73, 0.94, 1.92], [9.55, 4.56, 4.17], [7.03, 1.88, 9.96], [4.93, 5.12, 7.41], [4.24, 6.98, 4.89], [4.76, 1.23, 6.59], [3.3, 9.08, 6.2], [9.99, 0.89, 0.51], [0.73, 6.83, 2.04], [7.63, 4.74, 2.3], [9.3, 2.31, 5.4], [7.68, 9.1, 8.39], [6.52, 9.92, 6.21], [7.18, 10.06, 3.72], [9.6, 3.12, 1.92], [3.18, 4.96, 0.24], [4.25, 2.17, 11.23], [4.35, 5.89, 9.75], [9.69, 4.5, 6.86], [2.14, 6.96, 10.58], [0.06, 3.51, 5.47], [2.87, 8.35, 2.38], [9.5, 10.09, 11.22], [5.0, 9.58, 8.28], [1.71, 7.53, 4.54], [6.87, 2.66, 3.69], [8.98, 3.6, 9.24], [9.05, 0.83, 3.0], [6.86, 11.59, 8.16], [0.42, 4.47, 0.83], [7.22, 2.66, 7.49], [2.6, 6.68, 6.92], [3.03, 11.21, 7.67], [3.37, 4.5, 5.26], [11.0, 5.26, 9.1], [1.77, 2.72, 10.63]], "Si": [[2.02, 7.14, 2.97], [6.37, 10.8, 4.88], [7.77, 7.75, 9.31], [4.04, 5.51, 4.19], [4.35, 2.27, 1.19], [1.33, 11.06, 11.04], [11.39, 5.96, 1.1], [3.04, 1.75, 10.21], [10.75, 6.71, 9.74], [10.14, 3.76, 5.48], [6.53, 9.35, 2.42], [7.93, 9.72, 11.42], [10.09, 1.59, 1.97], [7.45, 3.16, 9.0], [3.31, 1.12, 7.29], [7.54, 0.4, 9.66], [10.27, 4.01, 8.33], [6.33, 3.95, 2.82], [3.45, 9.68, 7.7], [2.92, 7.61, 5.64], [6.47, 9.96, 7.79], [3.55, 6.33, 11.06], [5.59, 5.53, 8.82], [1.57, 8.28, 9.85], [9.21, 4.55, 2.6], [10.1, 11.57, 10.85]]}}, "density": {"method": "The volume that VASP's r²SCAN+rVV10 gave after the learned potential's quench.", "known_error": "It was 4% from the measured density (root mean square) in 45 oxide glasses and dense films.", "g_per_cm3": 2.3}, "thermal_conductivity": {"method": "Calculated by the harmonic theory of Allen and Feldman, in r²SCAN+rVV10 without spin, by our plane-wave PAW DFT code. That relaxed the cell's atoms again at its volume, to 0.003 eV/Å, and found its force constants by perturbation theory, at 500 eV and Γ. They were interpolated to 4×4×4 wavevectors, with the long-ranged forces of the Born charges. A mode's diffusivity sums its couplings to the others by the heat flux, and we gave that sum's delta function a Gaussian's standard deviation of 1.5 meV, which is four spacings of the lower half of the modes. The modes have Bose–Einstein statistics, and the structure is frozen at every temperature. Anharmonicity, the long free paths of sound waves, any electrons' heat and a film's interfaces are left out.", "known_error": "It usually reads low, and it failed its check on films. For about 55 bulk oxide glasses at room temperature, it gave a median 0.8 of the measured value, and 0.65 to 1.1 for eight in ten. About a quarter of those were measured as diffusivities, which we multiplied by our own heat capacities. For 19 oxide and nitride films the median was 0.8 too, but that range was 0.5 to 1.6, and it predicted the changes between one laboratory's films no better than assuming none. In–Zn and In–Ga–Zn oxides read 0.45 to 0.75, and no oxide of Hf or Zr could be checked. Other temperatures are nearly unchecked, and the cold values can be much lower still, as Si₃N₄'s was at 100 K.", "at_300_k_w_per_m_k": 0.808, "along_x_y_and_z_at_300_k_w_per_m_k": [0.906, 0.744, 0.775], "by_temperature_w_per_m_k": {"100 K": 0.426, "150 K": 0.577, "200 K": 0.679, "250 K": 0.753, "300 K": 0.808, "400 K": 0.885, "500 K": 0.933, "600 K": 0.965}}, "dielectric_response": {"method": "Perturbation theory in r²SCAN+rVV10 by our DFT code, on a shifted 2×2×2 mesh, with the ions' part from the harmonic modes at Γ. One soft mode can dominate that part in a cell.", "known_error": "These weren't themselves checked against measurements. In 356 oxide cells both constants were a median 2% above those of a method in VASP, whose static constant erred by about 25% against measured oxides. That one was 1.6 to 1.8 times too high for five of nine films with much La or Zr, and only 0.4 to 0.6 of the four highest measured constants, those of Nb₂O₅, SrTa₂O₆, LaLuO₃ and a bismuth borate.", "electronic_dielectric_constant": 2.15, "static_dielectric_constant": 3.97, "mean_born_charges_e": {"Al": 2.54, "Ge": 3.06, "O": -1.59, "Si": 3.17}}, "notes_on_the_results": {"remarks": ["One melt gave no relaxation. The relaxation stalled."]}, "run_times": ["r²SCAN+rVV10 relaxation, perturbation theory with a field and Allen–Feldman sums in our DFT code (100 atoms): 821 s on 16 vCPUs (AMD EPYC)."]}